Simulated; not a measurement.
{"formula": "Ti4Mo2C3S3", "space_group": "C2/c", "property": "orbital make-up of the electronic states", "method": {"name": "r²SCAN, with Löwdin's projections of the states", "program": "our DFT code", "known_error": "In our tests on 61 crystals, our DFT code and VASP agreed within 0.05 eV on a centre and 1 point on a share nine times in ten, but another choice of orbitals often changes a share by 10 to 60% of itself, and typically moves a centre by 0.1 eV, or by 0.3 for an early metal's d and 0.7 for a metal's p."}, "notes": ["Our DFT code projects the states on free atoms' orbitals, made orthogonal by Löwdin's method, and our own script averages over energy, so counts and shares are approximate.", "A shell's centre is the mean energy of the middle 80% of its filled states, over all its element's atoms, and its marks are the means around their 10% and 90% points. Its count includes its share of the bonds, so a formally empty shell has one too.", "Energies are from the Fermi level, and states are counted down to −17 eV. A shell may have gaps between its marks, so its centre is a mean and needn't be a level. Weight in a distant band can pull a mark far out, and the centre too.", "Densities of states are of both spins, and are converged to about 5%, except beside narrow peaks and in dips. Those at the Fermi level are averaged over about 0.1 eV, so beside a steep edge they take in its tail.", "The rest of the states lies in shells that aren't named, such as most elements' outer s, or in no orbital, as between the atoms. Most metals' empty p shells aren't projected on, so their neighbours' counts and shares take in part of that weight."], "structure": {"cell": {"a": 9.723, "b": 5.619, "c": 11.527, "beta": 106.21}, "sites": [["Ti", "8f", 0.1154, 0.0888, 0.0979], ["Ti", "8f", 0.2199, 0.0802, 0.4023], ["Mo", "8f", 0.0516, 0.4188, 0.911], ["C", "4c", 0.25, 0.25, 0], ["C", "8f", 0.0873, 0.2393, 0.5001], ["S", "4e", 0, 0.9128, 0.25], ["S", "8f", 0.165, 0.4181, 0.2501]], "relaxed_in": "r²SCAN", "starting_structure": "a calculated one from the Open Quantum Materials Database"}, "values": {"filled_shells": {"Ti 3d": {"electrons_per_atom": 2.8, "centre_eV": -3.45, "lower_mark_eV": -8.5, "upper_mark_eV": -0.5}, "Mo 4d": {"electrons_per_atom": 5.1, "centre_eV": -3.96, "lower_mark_eV": -8.8, "upper_mark_eV": -0.9}, "C 2p": {"electrons_per_atom": 3.3, "centre_eV": -4.43, "lower_mark_eV": -6.3, "upper_mark_eV": -2.9}, "S 3p": {"electrons_per_atom": 4.6, "centre_eV": -5.41, "lower_mark_eV": -7.3, "upper_mark_eV": -3.0}}, "states_at_the_fermi_level_per_eV_per_atom": 0.32, "mean_states_per_eV_per_atom_in_ranges_from_the_fermi_level": {"−1.5 to 0 eV": 0.28, "−0.3 to 0 eV": 0.34, "0 to 0.3 eV": 0.39, "0 to 1.5 eV": 0.73}, "shares_at_the_fermi_level_percent": {"Ti 3d": 52, "Mo 4d": 33, "S 3p": 7, "C 2p": 4, "the rest": 4}, "states_at_the_fermi_level_per_eV_per_atom_of_its_element": {"Ti 3d": 0.5, "Mo 4d": 0.62, "C 2p": 0.054, "S 3p": 0.084}}, "ground_state": {"method": "r²SCAN", "program": "our DFT code", "energy_above_hull_meV_per_atom": 31, "magnetic_order": "none"}, "notes_on_the_results": {"notes": ["Within 1.5 eV of the Fermi level the density of states, per eV and atom and averaged over about 0.1 eV, is highest (1.36) at the upper end of that range. Within 1.5 eV of the Fermi level it is lowest (0.14) at −1.05 eV."]}, "run_times": {"this_property": ["Our DFT code, r²SCAN single point with density of states (24 atoms, 256 k-points, 1,176-point k-mesh for the density of states): 3.6 min on 16 vCPUs (Intel Xeon)."]}}